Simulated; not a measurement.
{"property": "capture of carriers at a defect's level", "host": "silicon", "formula": "Si", "space_group": "Fd-3m", "defect": "an interstitial Ge", "symbol": "Ge_i", "level": "(+1/0)", "method": "Every value is calculated by DFT, and not measured, in our plane-wave PAW DFT code. Each is under its method's name: the screened hybrid HSE06; DD-r²SCAN, which is r²SCAN with a share of 1/ε∞ = 0.089 of unscreened exact exchange; the middle-range hybrid HISS; or plain r²SCAN, whose gap is too narrow. The cell has 216 sites, on r²SCAN's lattice, with a shifted 2×2×2 k-mesh and smooth cutoffs centred on 300 eV (HSE06 and HISS) and 360 eV (DD-r²SCAN and r²SCAN). Each charge's start came from a search of many sites, shapes and spins in r²SCAN and HSE06. HSE06 relaxed those starts. To find two states that a downhill path joins, one charge's structure is then given the other charge and relaxed. Each method relaxed both states at those spins, and followed each along the line through the minima, with closed shells kept unpolarised. Lower electronic states were searched for at both minima's structures, and not at the other points. The points take a looser SCF tolerance than the default, which moved a test's energy by under 0.2 meV. Where the carrier leaves its orbital on the defect, the difference of the two curves is extended as a straight line. Levels have Kumagai and Oba's correction (Phys. Rev. B 89, 195205), and count from that method's own band edges. Cross-sections follow Alkauskas, Yan and Van de Walle (Phys. Rev. B 90, 075202), on each method's anharmonic curves. All take HSE06's electron–phonon coupling with the bands within 26 meV of the edge, uncorrected for the cell's charge, and a point charge's Sommerfeld factor at HSE06's harmonic mean mass. That analysis is by our own code. There is no spin–orbit coupling, dispersion term, vibrational entropy or narrowing of the gap by vibrations.", "lab_check": {"result": "This kind missed most of the marks that were set before it was compared with measurements. Only its levels passed. The figures are HSE06's, mostly for Si, Ge and GaN, and no gate oxide or silicon nitride was checked.", "levels": "Passed in HSE06 and DD-r²SCAN, and missed in the other two. 55 of 57 were found, and missed by 0.13 eV on average (10% of the gap), and by up to 0.67. DD-r²SCAN's missed by 0.13, HISS's by 0.18 and r²SCAN's by 0.28. Differences within a host missed by 0.14 eV, which is 90% of their mean size, though those over 0.2 eV had the right sign in 93% of pairs. The only three in oxides (Ga₂O₃ and ZnO) were all about 0.4 eV too shallow (34 to 71% of their depth). HSE06's gaps of GaN and AlN are 8% too narrow, and the other hybrids' 5 to 16% too wide. Oxides' gaps may be further off.", "relaxation_energies": "Missed. 20 were too large by 0.17 eV on average (53% of the measured mean), as an offset and not a factor, and the other hybrids' were larger still. In GaN about 0.07 eV of that comes from how the measured ones are defined. Changes within a host were good to 28%, and those over 0.1 eV had the right sign in 96% of pairs. Ten phonon energies were 37% too low, largely as they leave out the ions beyond the cell.", "light": "Missed. All 16 energies were too low, by 0.45 eV on average (17%; DD-r²SCAN's missed by 12% and HISS's by 11%) and by up to 1.3 in ZnO, though changes over 0.2 eV within a host all had the right sign. Ten widths in GaN were within 11% on average, but their order was unreliable.", "cross_sections": "Missed badly. 30 of 44 got a value. The 16 that release under three times their relaxation energy were off by a median factor of 10, and by up to 10⁵. The other 14 were off by a median factor of about 6,000, and by up to 10¹⁰ or more, nearly all too low, as were all 7 at attractive centres.", "barriers": "Missed. The cross-sections' own had a value for only 11, which missed by 0.02 eV on average, or as much as their size. Of the 16 classical barriers on the curves, 8 were under 0.1 eV, and the rest were 0.12 to 2.3 eV. So a high barrier or a small cross-section here doesn't show that the real capture is slow."}, "known_error": "A random sample, of 69 levels of 25 defects, was repeated in HSE06 in a cell about twice as large, at one k-point. In gaps over 2 eV the levels moved by 0.3% of the gap on average, the relaxation energies by 1.5% of their mean and the barriers by 5% of theirs. In narrower gaps those were 1.3%, 7% and 27%, the last mostly in a few cases. Cross-sections typically moved under twofold, but at worst by over 10⁵ (in Ge). By the later, fuller set of those repeats, about one in nine distances between the minima, and one in seven Huang–Rhys factors, moved by 10% or more. Searching 26 crossings in all coordinates changed their barriers by about 20% of their mean, and lowered 5 by over 0.1 eV. In a small cell, VASP's HSE06 repeated 172 sums of the two relaxation energies to 0.3% of their mean in the wider gaps, and to 0.5% in the narrower. In one more it ended in another electronic state, and was 55% higher. A barrier that rests on an extended curve is rough. Searching 47 defects again, with three times the random moves, found a state that was over 0.1 eV lower at 5 of their 154 stable charges (3%), all in oxides.", "definitions": "Q is the mass-weighted distance along the straight line from the higher charge's minimum (x = 0) to the lower's (x = 1). A charge's relaxation energy is its energy at the other's structure above its own minimum. Its phonon energy is from the cell's curvature along Q about that minimum, and its Huang–Rhys factor counts the phonons in its relaxation. A barrier on the curves is the least classical energy at which the two states meet, with the carrier at its band's edge. Tunnelling or a crossing off the line can make a real activation energy far lower, and a repulsive centre's field adds to it. Marcus's is (released − λ)²/4λ, for the mean relaxation energy λ, where the two are within twofold. A capture is inverted if it releases more than the final charge's relaxation energy. Light's energies are vertical ones, between the level and that band's edge. They're given where they lie in the gap and both charges keep the carrier on the defect, and don't show that it glows. A width is at half height, for a Gaussian. It takes one vibration along the line for all those in the cell, and so is narrower than they would give wherever soft and stiff ones both take part. A cross-section is for direct capture by many phonons alone, into one final structure, and is the coefficient over √(3kT/m), with the density-of-states mass. It leaves out capture through excited or hydrogen-like states, other vibrations, Auger capture and light, so a real one can be far larger. The carrier is taken to be in its band, though many oxides trap holes by themselves. A host's atom between the sites, with an empty site beside it, has sometimes just swung aside by about 1 Å, with its bonds whole. A small v is a vacancy.", "notes_with_values_in_HSE06_unless_they_name_another_method": ["Some of these results are doubtful; see the notes after them."], "band_gap_eV": {"HSE06": 1.14, "DD-r²SCAN": 1.15, "HISS": 1.42, "r²SCAN": 0.77}, "level_above_valence_band_eV": {"HSE06": 0.29, "DD-r²SCAN": 0.33, "HISS": 0.52, "r²SCAN": 0.13}, "distance_between_the_minima_u½Å": {"HSE06": 4.49, "DD-r²SCAN": 4.75, "HISS": 4.37, "r²SCAN": 4.92}, "longest_move_of_an_atom_Å": {"HSE06": 0.59, "DD-r²SCAN": 0.62, "HISS": 0.57, "r²SCAN": 0.65}, "states": [{"charge": 1, "net_spin_μB": 1, "structure_in_HSE06": "One Ge lies between the sites, with 9 Si at 2.38 to 3.05 Å. Of the host's other atoms, these have drawn apart: Si–Si from 2.36 to 3.47 Å.", "relaxation_energy_eV": {"HSE06": 0.24, "DD-r²SCAN": 0.26, "HISS": 0.28, "r²SCAN": 0.25}, "phonon_energy_meV": {"HSE06": 10, "DD-r²SCAN": 11, "HISS": 11, "r²SCAN": 10}, "Huang_Rhys_factor": {"HSE06": 23.0, "DD-r²SCAN": 25.0, "HISS": 24.0, "r²SCAN": 24.0}}, {"charge": 0, "net_spin_μB": 0, "structure_in_HSE06": "One Si lies between the sites, with 6 Si at 2.32 to 2.91 Å and 1 Ge at 2.46 Å. One Ge lies between the sites, with 7 Si at 2.37 to 2.88 Å. A 4-fold site of Si is empty, 1.40 Å from the Si and 1.45 Å from the Ge. Those two atoms are 2.46 Å apart.", "relaxation_energy_eV": {"HSE06": 0.34, "DD-r²SCAN": 0.32, "HISS": 0.33, "r²SCAN": 0.31}, "phonon_energy_meV": {"HSE06": 15, "DD-r²SCAN": 14, "HISS": 15, "r²SCAN": 14}, "Huang_Rhys_factor": {"HSE06": 23.0, "DD-r²SCAN": 23.0, "HISS": 22.0, "r²SCAN": 23.0}}], "electron_capture": {"reaction": "Ge_i(+1) + e⁻ → Ge_i(0)", "centre": "attractive", "energy_released_eV": {"HSE06": 0.84, "DD-r²SCAN": 0.81, "HISS": 0.9, "r²SCAN": 0.65}, "barrier_rests_on_an_extended_curve_in": "HSE06, DD-r²SCAN, HISS and r²SCAN", "barrier_on_the_curves_eV": {"HSE06": 0.36, "DD-r²SCAN": 0.46, "HISS": 0.47, "r²SCAN": 0.26}, "Marcus's_barrier_eV": {"HSE06": 0.26, "DD-r²SCAN": 0.23, "HISS": 0.3, "r²SCAN": 0.12}, "emitted_light_eV": {"HSE06": 0.5, "DD-r²SCAN": 0.49, "HISS": 0.57, "r²SCAN": 0.33}, "its_width_at_0_K_eV": {"HSE06": 0.13, "DD-r²SCAN": 0.12, "HISS": 0.13, "r²SCAN": 0.11}, "absorbed_light_that_frees_the_carrier_eV": {"HSE06": 1.09, "DD-r²SCAN": 1.08, "HISS": 1.18}, "doubts_on_the_cross_section": "An attractive centre often captures much faster through its hydrogen-like states.", "direct_multiphonon_cross_section_at_300_K_cm²": {"HSE06": 3.6e-18, "DD-r²SCAN": 3.4e-19, "HISS": 1.4e-19, "r²SCAN": 1.6e-16}, "its_range_among_the_hybrids_in_decades": 1.4, "in_HSE06": {"coupling_eV_per_u½Å": 0.014, "coupling_taken_at": "Ge_i(0)", "Sommerfeld_factor_at_300_K": 7.4, "coefficient_at_300_K_cm³_per_s": 7.6e-11, "cross_section_cm²": {"150 K": 5.8e-21, "450 K": 7.1e-17}, "its_activation_energy_near_300_K_eV": 0.21}}, "hole_capture": {"reaction": "Ge_i(0) + h⁺ → Ge_i(+1)", "centre": "neutral", "energy_released_eV": {"HSE06": 0.29, "DD-r²SCAN": 0.33, "HISS": 0.52, "r²SCAN": 0.13}, "barrier_rests_on_an_extended_curve_in": "HSE06, DD-r²SCAN and HISS", "barrier_on_the_curves_eV": {"HSE06": 0.01, "DD-r²SCAN": 0.01, "HISS": 0.1, "r²SCAN": 0.02}, "Marcus's_barrier_eV": {"HSE06": 0.0, "DD-r²SCAN": 0.0, "HISS": 0.04, "r²SCAN": 0.02}, "emitted_light_eV": {"DD-r²SCAN": 0.07, "HISS": 0.24}, "its_width_at_0_K_eV": {"HISS": 0.12}, "absorbed_light_that_frees_the_carrier_eV": {"HSE06": 0.64, "DD-r²SCAN": 0.66, "HISS": 0.84, "r²SCAN": 0.44}, "direct_multiphonon_cross_section_at_300_K_cm²": {"HSE06": 4.1e-14, "DD-r²SCAN": 3.9e-14, "HISS": 2e-15, "r²SCAN": 1e-14}, "its_range_among_the_hybrids_in_decades": 1.3, "in_HSE06": {"coupling_eV_per_u½Å": 0.012, "coupling_taken_at": "Ge_i(+1)", "Sommerfeld_factor_at_300_K": 1.0, "coefficient_at_300_K_cm³_per_s": 6.4e-07, "cross_section_cm²": {"150 K": 6.5e-14, "450 K": 3e-14}, "its_activation_energy_near_300_K_eV": -0.02}}, "agreement_between_methods": {"the_level_lies": {"in the gap's lower half": "HSE06, DD-r²SCAN, HISS and r²SCAN"}, "the_lower_barrier_on_the_curves_is": {"the hole's": "HSE06, DD-r²SCAN, HISS and r²SCAN"}, "the_electron's_capture_is": {"inverted": "HSE06, DD-r²SCAN, HISS and r²SCAN"}, "the_hole's_capture_is": {"inverted": "HSE06, DD-r²SCAN and HISS", "not inverted": "r²SCAN"}, "range_of_λ_among_the_hybrids_as_percent_of_its_mean": 3}, "atoms_in_HSE06": {"orbital_that_takes_the_carrier": "By Löwdin's projections at x = 0.4 and one k-point, which can make like atoms differ, it has 38% on Si1 (mostly p), 6% on Ge1 (mostly p) and 6% on Si2 (mostly p), and 6% on the half of the atoms that is furthest from the defect.", "bonds_and_near_distances_that_change_most_Å_from_+1_to_0": ["Si3–Ge1 2.657 → 2.858", "Si5–Ge1 2.712 → 2.553", "Si4–Ge1 2.711 → 2.553", "Si7–Ge1 2.736 → 2.882", "Si6–Ge1 2.735 → 2.882", "Si1–Si4 2.408 → 2.487"], "columns": "atom | place at x = 0, in Å from the defect's middle | move to x = 1, in Å | moments at x = 0 and 1, in μB", "nearest_atoms": ["Ge1 | 0.00 0.00 0.00 | 0.23 0.12 0.23 | 0.07 0.00", "Si1 | 1.65 0.49 1.65 | 0.32 -0.39 0.32 | 0.29 0.00", "Si2 | -0.42 2.35 -0.42 | 0.03 -0.02 0.03 | 0.09 0.00", "Si3 | -1.76 0.91 -1.77 | 0.05 -0.01 0.05 | 0.04 0.00", "Si4 | -0.24 -0.63 2.63 | -0.07 -0.01 -0.03 | 0.03 0.00", "Si5 | 2.63 -0.62 -0.25 | -0.03 -0.01 -0.07 | 0.03 0.00", "Si6 | -1.62 -1.90 1.11 | -0.01 0.00 -0.02 | 0.01 0.00", "Si7 | 1.11 -1.90 -1.62 | -0.02 0.00 -0.01 | 0.01 0.00", "Si8 | -3.00 -0.51 -0.27 | 0.02 0.00 -0.01 | 0.01 0.00", "Si9 | -0.27 -0.51 -3.00 | -0.01 0.00 0.02 | 0.01 0.00", "Si10 | 2.62 2.33 2.62 | -0.04 -0.07 -0.04 | 0.04 0.00"]}, "curves_in_HSE06": {"columns": "x | Q in u½Å | the cell's energy in eV above its own minimum, of Ge_i(+1) | of Ge_i(0). Brackets mark a point that the curve leaves out, as one charge's electrons are changing their state there or before it, and a dash one that wasn't obtained.", "points": ["-2.02 | -9.07 | 2.004 | –", "-1.52 | -6.80 | 0.971 | –", "-1.01 | -4.53 | 0.386 | (1.184)", "-0.51 | -2.27 | 0.081 | 0.696", "0.00 | 0.00 | 0.000 | 0.343", "0.20 | 0.90 | 0.010 | 0.237", "0.40 | 1.79 | 0.038 | 0.147", "0.60 | 2.69 | 0.085 | 0.072", "0.80 | 3.59 | 0.154 | 0.020", "1.00 | 4.49 | 0.245 | 0.000", "1.51 | 6.75 | (0.274) | 0.168", "1.93 | 8.67 | – | 0.623", "2.37 | 10.63 | – | 1.384", "2.87 | 12.90 | – | (2.481)"]}, "host_crystal": {"primitive_cell_Å": ["0.0000 2.7221 -2.7221", "-2.7221 -2.7221 0.0000", "0.0000 2.7221 2.7221"], "supercell_matrix": [[-3, -6, -3], [-3, 0, 3], [-3, 0, -3]], "nearest_image_Å": 16.3, "means_over_directions_in_HSE06": {"optical_permittivity": 11.22, "static_permittivity": 11.2}, "masses_of_one_band_and_valley_in_HSE06": {"electron": {"density_of_states": 0.32, "harmonic_mean": 0.26}, "hole": {"density_of_states": 0.57, "harmonic_mean": 0.22}}}, "notes_on_the_results": {"notes_with_values_in_HSE06_unless_they_name_another_method": ["This Ge_i(+1) lies 0.11 eV above the lowest that was found at that charge, and so is metastable. The level between the two charges' lowest states is at 0.41 eV from the valence band's edge.", "Ge_i(+1) is never the lowest charge (a negative U), by at least 0.20 eV: +2 and 0 are equal at 0.61 eV from the valence band's edge.", "In DD-r²SCAN and r²SCAN an atom moves by over 0.6 Å, so one straight vibration describes the change only roughly."]}, "run_times": ["HSE06 relaxation and search for lower electronic states in our DFT code, 4 runs (217 atoms): 26 to 55 s each on one H100.", "HSE06 in our DFT code: both charges' relaxations, the points of both curves, and the searches for lower electronic states (217 atoms): 258 s on one H100.", "HSE06 relaxation of the perfect supercell, and band edges in the primitive cell, in our DFT code (216 atoms): 23 s on one H200.", "HSE06 electron–phonon couplings with the band edges in our DFT code (217 atoms): 218 s on one H100.", "DD-r²SCAN in our DFT code: both charges' relaxations, the points of both curves, and the searches for lower electronic states (217 atoms): 634 s on one H100.", "DD-r²SCAN relaxation of the perfect supercell, and band edges in the primitive cell, in our DFT code (216 atoms): 19 s on one H200.", "HISS in our DFT code: both charges' relaxations, the points of both curves, and the searches for lower electronic states (217 atoms): 319 s on one H100.", "HISS relaxation of the perfect supercell, and band edges in the primitive cell, in our DFT code (216 atoms): 29 s on one H100.", "r²SCAN in our DFT code: both charges' relaxations, the points of both curves, and the searches for lower electronic states (217 atoms): 3,530 s on 32 vCPUs (AMD EPYC 9755).", "r²SCAN relaxation of the perfect supercell, and band edges in the primitive cell, in our DFT code (216 atoms): 34 s on 32 vCPUs (AMD EPYC)."]}